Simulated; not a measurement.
{"formula": "AgCoInF6", "space_group": "P-31c", "property": "band gap", "method": {"name": "HSE06, without phonons or spin–orbit coupling", "program": "dft", "known_error": "In our tests on 44 magnetic insulators of 3d metals, HSE06 missed the measured gap, mostly an edge of absorption, by 0.7 eV on average, and was usually too wide."}, "notes": ["The least direct gap is taken within one spin.", "Excitations within a partly filled d shell can absorb light far below this gap.", "HSE06 with spin–orbit coupling isn't set up here for magnets.", "Spin–orbit coupling, which is left out, may change this gap.", "The remaining notes are on the crystal's structure and ground state.", "r²SCAN+U can choose the wrong magnetic order, or give one to a crystal that really has none."], "caution": "The crystal's structure or ground state is in some doubt; see the notes after the results.", "structure": {"cell": {"a": 5.545, "c": 9.928}, "sites": [["Ag", "2b", 0, 0, 0], ["Co", "2c", "1/3", "2/3", 0.25], ["In", "2d", "2/3", "1/3", 0.25], ["F", "12i", 0.0051, 0.3668, 0.1417]], "relaxed_in": "r²SCAN+U (U = 2.3 eV on Co)", "starting_structure": "a calculated one from the Alexandria database"}, "values": {"band_gap_eV": 3.39, "gap_type": "between opposite spins", "valence_top_at": "M", "conduction_bottom_at": "Γ", "least_direct_gap_eV": 3.46, "least_direct_gap_at": "Γ", "band_gap_with_spin_orbit_eV": null, "sizes_of_the_largest_moments_within_atomic_spheres_μB": {"Co": 2.66}}, "ground_state": {"method": "r²SCAN+U", "program": "dft", "energy_above_hull_meV_per_atom": 43, "band_gap_eV": 2.07, "magnetic_order": "ferromagnetic", "kind_of_order_is_decided_in_this_method": false}, "notes_on_the_results": {"notes": ["The valence top is in the minority spin, and the conduction bottom in the other.", "The remaining notes are on the crystal's structure and ground state.", "The magnetic order is undecided, since the lowest states are too close to rank with confidence."]}, "run_times": {"this_property": ["HSE06 single point with band energies (18 atoms, 48 k-points, bands at 3 k-points, spin-polarised): 78 s on 16 vCPUs (AMD EPYC)."]}}